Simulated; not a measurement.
{"formula": "TlCdBr2F", "space_group": "P2_1/m", "property": "one free layer's structure and bands, and the energy to peel it off the crystal", "method": {"name": "r²SCAN+rVV10, with HSE06 for the gap that is marked so", "program": "dft", "known_error": "In our tests its exfoliation energies lay within the wide scatter of measurements for three crystals and 35% under the one measurement for a fourth, the gaps of 11 monolayers were on average a fifth narrower than tunnelling spectra give on a substrate (which itself narrows them), and the ionisation energies of three dichalcogenides were within 0.15 eV of the usual values on a substrate, so that with the narrow gaps their affinities came out 0.4 to 0.6 eV too large, while wide-gap BN's ionisation energy was 1.5 eV too small. Those tests were all without HSE06."}, "notes": ["X lies along the layer's a, and Y along its b.", "The layer's other figures leave out spin–orbit coupling.", "The shortest contact between the crystal's layers is Br–Br.", "The layer was relaxed with about 14 Å of vacuum between its images, keeping its symmetry, and wasn't tested for distortions or unstable vibrations. Its cell is converged to about 0.3% by its stress, with any steps made between relaxations in fixed cells.", "The space group and the ground state are the bulk crystal's, as are the sizes of the errors in the later notes, though their warnings about the method hold for the layer too.", "The remaining notes are on the crystal's structure and ground state.", "Without spin–orbit coupling, the gap in r²SCAN+rVV10 of a halide of Tl or Pb is typically about 10% too narrow.", "With spin–orbit coupling a gap in r²SCAN+rVV10 is usually too narrow, so it needn't be nearer the real one than the gap without."], "caution": "Some of these results are doubtful; see the notes after them.", "values": {"exfoliation_energy_meV_per_Å2": 12.6, "exfoliation_energy_meV_per_atom": 50, "exfoliation_energy_without_relaxing_the_layer_meV_per_Å2": 15.7, "layer_band_gap_eV": 3.87, "layer_gap_is_direct": true, "layer_valence_top_at": "Y", "layer_conduction_bottom_at": "Y", "layer_band_gap_hse06_eV": 4.4, "layer_band_gap_with_spin_orbit_eV": 3.71, "layer_ionisation_energy_eV": 6.9, "layer_electron_affinity_eV": 3.04, "layer_magnetic_order": "none", "layer_thickness_between_outermost_nuclei_Å": 4.56, "layer_strain_when_freed_percent": {"least": -2.0, "greatest": -0.9}, "layer_spacing_in_the_crystal_Å": 6.77, "shortest_contact_between_layers_Å": 3.6}, "structure": {"free_layer": {"layer_group_in_its_standard_setting": "p2_1/m11", "cell": {"a": 3.962, "b": 9.701, "gamma": 90.0}, "columns": ["element", "x", "y", "height_Å"], "atoms": [["Tl", 0.75, 0.0405, -1.78], ["Tl", 0.25, 0.9595, 1.78], ["Cd", 0.75, 0.6713, -0.567], ["Cd", 0.25, 0.3287, 0.567], ["Br", 0.25, 0.7491, -2.281], ["Br", 0.75, 0.3955, -1.337], ["Br", 0.25, 0.6045, 1.337], ["Br", 0.75, 0.2509, 2.281], ["F", 0.25, 0.1149, -0.273], ["F", 0.75, 0.8851, 0.273]], "relaxed_in": "r²SCAN+rVV10"}, "bulk_crystal": {"cell": {"a": 7.942, "b": 4.042, "c": 9.785, "beta": 121.53}, "sites": [["Tl", "2e", 0.2697, 0.25, 0.1497], ["Cd", "2e", 0.0429, 0.25, 0.6903], ["Br", "2e", 0.2231, 0.25, 0.5034], ["Br", "2e", 0.712, 0.25, 0.1298], ["F", "2e", 0.9395, 0.25, 0.8597]], "relaxed_in": "r²SCAN+rVV10", "starting_structure": "a calculated one from the Alexandria database"}}, "ground_state": {"method": "r²SCAN+rVV10", "program": "dft", "energy_above_hull_meV_per_atom": 50, "magnetic_order": "none"}, "notes_on_the_results": {"notes": ["Where the edges lie is less sure than the gap, since other valleys may come close.", "In HSE06, by the DFT code, at the same positions and without spin–orbit coupling, the layer's gap is 4.40 eV, direct or nearly so. The crystal's gap in HSE06 is 4.22 eV.", "In the DFT code's r²SCAN+rVV10, the layer's gap is 3.71 eV with spin–orbit coupling and 3.87 eV without."]}, "run_times": {"this_property": ["r²SCAN+rVV10 single point, 15 runs (10 atoms): from 10 s (72 k-points) to 27 s (18 k-points, cell with vacuum) on 4 vCPUs (Intel Xeon), summing to 4.6 min.", "r²SCAN+rVV10 relaxation in a fixed cell, 4 runs (10 atoms, 18 k-points, cell with vacuum): from 9 s to 15 s (both of those: 4 steps) on 16 vCPUs (Intel Xeon), summing to 48 s.", "r²SCAN+rVV10 single point with band energies, 4 runs (10 atoms, cell with vacuum): from 8 s (16 k-points, bands at 27 k-points) to 21 s (16 k-points, bands at 54 k-points) on 16 vCPUs, summing to 58 s.", "r²SCAN+rVV10 single point with band energies, 2 runs (10 atoms, bands at 15 k-points, cell with vacuum): 22 s (18 k-points) and 24 s (16 k-points) on 4 vCPUs (Intel Xeon).", "HSE06 single point with band energies (10 atoms, 10 k-points, bands at 3 k-points, cell with vacuum): 17 s on 32 vCPUs (Intel Xeon).", "HSE06 single point with band energies (10 atoms, 30 k-points, bands at 6 k-points): 21 s on 16 vCPUs (Intel Xeon).", "r²SCAN+rVV10+SOC single point with band energies, 2 runs (10 atoms, 10 k-points, cell with vacuum): 19 s (with a search for the band edges over many further k-points) and 25 s (bands at 12 k-points) on 16 vCPUs (Intel Xeon).", "Together these used 76 vCPU-minutes."]}}